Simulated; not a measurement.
{"title": "HF replacing CH₃ on (*O)₃Si(CH₃), with H₂O as the proton's relay, on α-cristobalite SiO₂(101) with 4.9 Si–CH₃ per nm²", "sort": "exchange of an end group", "process": "chemical etching, by neutral molecules or atoms in a vacuum, with no ions, light or solvent", "equation": "(*O)₃Si(CH₃) + HF(g) + H₂O(g) → (*O)₃SiF + CH₄(g) + H₂O(g)", "notation": "A star marks an atom that is bound to the rest of the solid, a dot a dangling bond, and (g) one molecule or atom in the gas.", "surface": "α-cristobalite SiO₂(101) with 4.9 Si–CH₃ per nm².", "molecules": ["HF, hydrogen fluoride", "H₂O, water"], "series": [{"series": "A molecule breaks one of a surface atom's bonds (the etchant: HF; the surface: α-cristobalite SiO₂(101) with 4.9 Si–CH₃ per nm²; the site: 1; the bond: to CH₃; the atom's end groups: (CH₃); the atom's bonds to the solid: 3)", "what_changes": "the proton's relay", "here": "H₂O"}, {"series": "A molecule breaks one of a surface atom's bonds (the etchant: HF; the proton's relay: H₂O; the atom's end groups: (CH₃); the atom's bonds to the solid: 3; the kind of bond: an end group's)", "what_changes": "the surface and its site", "here": "α-cristobalite SiO₂(101) with 4.9 Si–CH₃ per nm²; site 1; (*O)₃Si(CH₃); bond to CH₃"}], "method": {"slab": "The slab was cut from the bulk crystal, with two sheets of tetrahedra. Its lowest layers are held at the bulk's places, and their cut bonds are capped with H. Its top was annealed with the learned potential PET-MAD-S 1.6, and r²SCAN+rVV10 then chose among several forms. For this record DFT relaxed all but the 40 held atoms of the slab's 128 (Si₃₂C₈H₃₂O₅₆), in a periodic cell of 12.86 by 12.86 Å at 99° (1.63 nm²) that is 25 Å high. The cell's sides and the held atoms' places were set beforehand, with our DFT code, another plane-wave PAW code.", "dft": "Plane-wave PAW DFT in VASP 6.6.1, with a cutoff of 500 eV, the Γ point alone, Gaussian smearing of 0.01 eV and a dipole correction. Each gas is one molecule in a box, at the same cutoff. The PAW datasets are VASP's C_GW_new, F_GW_new, H_GW, O_GW_new and Si, whose projectors are applied in real space on slabs. Structures were converged on r²SCAN+rVV10's own forces, to 0.03 eV/Å unless a doubt says otherwise, by our optimiser, in which a learned potential only chooses the next point. Each energy is then a single point from a fresh start, with its total moment held at a whole number. Where a closed shell on a slab had orbitals that polarise easily, or a narrow gap, a start with opposed moments was tried too, and a triplet if that won, if the gap was narrow or, in r²SCAN+rVV10, if one atom had filled and empty levels close together. A molecule with a small gap was tried at other total moments. Other methods began from r²SCAN+rVV10's moments, and on a slab kept an open shell's total. The lowest state is given, and that search can miss a lower one. The values in HSE06-D3(BJ), rev-vdW-DF2 and RPBE are such single points on r²SCAN+rVV10's structures, and not those methods' own minima or saddles. RPBE has no dispersion term, so can put a state that dispersion binds, as it does a large adsorbed molecule, far too high. Short launches in RPBE start each run, seed its spins, and print the charges of r²SCAN+rVV10's orbitals, which they then hold still. Their energies and forces, of which VASP can warn, aren't used. HSE06's exact exchange is on VASP's coarser grid (PRECFOCK = Fast), which by an estimate puts about 1% of such cases off by 0.02 to 0.05 eV, or over 10% of a small value.", "search": "Paths were searched with the potential PET-MAD (PET-MAD-S 1.6, learned from r²SCAN without spin), with D3(BJ) added. From 1 choice of reacting atoms it relaxed 179 poses with the bonds half made, tried to climb from 26 of them to saddles, and drove the bonds from 16 other starts, and found 37 paths, repeats included. 4 of the lowest paths were then tried in DFT. The record gives one that runs downhill from the gas if there is one, and otherwise the lowest, preferring those without side reactions. Each saddle has a negative curvature in DFT, and was followed down on both sides. A lower path, or another reaction altogether, may exist. Any barrier between the gas and the path's start wasn't searched for in DFT. Beside those counts, a second search from 40 new starts, with another learned potential, offered DFT two further paths. The path that is given came from it. The lowest product was also sought by a second search, from new starts. Adsorbed forms were then sought again, by 234 relaxations on PET-MAD, this time also keeping those in which a proton passes to a base. DFT relaxed none of the new forms.", "clusters": "A value “on a cluster” is the slab's in HSE06-D3(BJ), plus the named method's less HSE06-D3(BJ)'s on CH9FO4Si, which is cut from each structure around the reacting atoms, with H on its 3 cut bonds. A gas is its own cluster. Those runs are PySCF's, all-electron and scalar-relativistic (X2C), with density fitting and no counterpoise correction. The functionals are in x2c-TZVPPall with added diffuse functions, and the VV10 and rVV10 terms are evaluated on densities that were converged without them. CCSD(T) is on restricted Hartree–Fock orbitals in x2c-TZVPPall, with a frozen core, and without the empty natural orbitals that MP2 and HSE06 hardly fill. MP2 adds those orbitals and the step to x2c-QZVPPall with diffuse functions, without extrapolating. Whatever the cluster leaves out, such as most of a molecule's binding by dispersion, stays the hybrid's. As a test of the cut, the change from r²SCAN+rVV10 to HSE06-D3(BJ) in the barrier differs by 0.00 eV between cluster and slab, or 0% of that value. In six steps of deposition, ωB97M-V's values on a cluster lay a mean 0.07 eV (6%) from its values on the whole slab in our DFT code, mostly binding more, and 0.19 eV (25%) for one adsorption.", "zero_point_terms": "They are harmonic, from the vibrations of 13 atoms at and around the reacting bonds, with all the others held. DFT's are from central differences of 0.03 Å, which soften the turning of an X–H, so that a free H₂'s or HF's reads up to about 200i cm⁻¹. "}, "known_errors": ["Where 17 saddles from the same search were set against experiments, mostly for small molecules on silicon and metals, r²SCAN+rVV10's energy from the gas was off by 0.38 eV on average (70% of their mean size), and too low in 16. Against seven measured activation energies of eliminations from silanes, halodisilanes and germanes in the gas, r²SCAN+rVV10 with zero-point terms was off by 0.18 eV on average (8%), and missed our mark on the changes between like reactions (0.28 eV off, or about 100% of their mean size). On those molecules ωB97M-V (7%) and CCSD(T) (5%) met our marks. The highest step of one atom's removal didn't predict the measured activation energies of eight whole etches of Si and SiO₂, and missed our mark. Three of those, all by halogens or their atoms, had a stage for which no path to a stable product was found, and the other five were off by 0.8 eV on average (about 80%). These checks, and any counts of repeated searches, are from calculations in our DFT code, another code. The quickest 26 of 28 steps that were searched afresh in both codes had the same sort of outcome, though in one a search found only a part of the path. Their r²SCAN+rVV10 barriers and other energies differed by a mean 0.018 eV (under 2%), and by at most 0.05 eV but for two reaction energies (0.13 and 0.28 eV), whose searches probably found different products. The other 2 weren't compared.", "In a random 44 steps with a whole barrier, a harder search from another seed moved that by a mean 0.04 eV (3%), and lowered no highest saddle by over 0.05 eV, but in two it found only a barrier 0.3 or 0.5 eV (5 or 48%) higher. Of eight with a partial or stray path, it lowered one by 1.05 eV (75% of those barriers' mean). Of 11 with no barrier, it gave a saddle in one. ", "Energies are electronic ones, extrapolated to no smearing, with no zero-point, thermal or entropy terms and no spin–orbit coupling. They hold for this slab and coverage, and the slab's size wasn't varied for this case.", "A lower adsorbed form may still lie nearby. "], "reacting_bonds": {"mechanism_searched": "The reacting Si atom gains F, and the C atom from which it parts gains H. The proton goes by way of H₂O, which takes it and gives up one of its own.", "site_and_mechanism": "by a relay", "bonds_to_form": ["Si81–F129", "O131–H130", "C113–H132"], "bonds_to_break": ["F129–H130", "O131–H132", "Si81–C113"]}, "outcome": "One saddle was found on the path.", "values": [{"quantity": "barrier", "definition": "The energy of the saddle less that of the path's start.", "eV": {"r²SCAN+rVV10": 1.94, "CCSD(T) on a cluster": 2.31, "HSE06-D3(BJ)": 2.18, "rev-vdW-DF2": 1.99, "RPBE": 2.42, "ωB97M-V on a cluster": 2.17}, "agreement": "The slab's 3 methods with dispersion span 0.24 eV, or 12% of r²SCAN+rVV10's value.", "zero_point_term_to_add_eV": {"r²SCAN+rVV10": -0.06}}, {"quantity": "saddle's energy from the gas", "definition": "The energy of the saddle less that of the reactants apart. It's negative where the saddle lies below the gas's level.", "eV": {"r²SCAN+rVV10": 1.02, "CCSD(T) on a cluster": 1.55, "HSE06-D3(BJ)": 1.32, "rev-vdW-DF2": 1.12, "RPBE": 2.05, "ωB97M-V on a cluster": 1.36}, "agreement": "The slab's 3 methods with dispersion agree on the sign, and span 0.30 eV, or 29% of r²SCAN+rVV10's value. RPBE, without dispersion, has the same sign as r²SCAN+rVV10.", "zero_point_term_to_add_eV": {"r²SCAN+rVV10": 0.11}}, {"quantity": "reverse barrier", "definition": "The energy of the saddle less that of the path's end.", "eV": {"r²SCAN+rVV10": 3.14, "CCSD(T) on a cluster": 3.55, "HSE06-D3(BJ)": 3.22, "rev-vdW-DF2": 3.02, "RPBE": 3.58, "ωB97M-V on a cluster": 3.33}, "agreement": "The slab's 3 methods with dispersion span 0.20 eV, or 6% of r²SCAN+rVV10's value.", "zero_point_term_to_add_eV": {"r²SCAN+rVV10": -0.01}}, {"quantity": "adsorption energy", "definition": "The energy of the path's start less that of the reactants apart. It's negative where the gas binds, before it reacts. Only places near the reacting sites were searched.", "eV": {"r²SCAN+rVV10": -0.92, "CCSD(T) on a cluster": -0.76, "HSE06-D3(BJ)": -0.85, "rev-vdW-DF2": -0.86, "RPBE": -0.37, "ωB97M-V on a cluster": -0.81}, "agreement": "The slab's 3 methods with dispersion agree on the sign, and span 0.07 eV, or 8% of r²SCAN+rVV10's value. RPBE, without dispersion, has the same sign as r²SCAN+rVV10.", "zero_point_term_to_add_eV": {"r²SCAN+rVV10": 0.17}}, {"quantity": "reaction energy", "definition": "The energy of the products apart less that of the reactants apart. It's negative where the step releases energy. The surface after was relaxed from this path's end, and may not be in its lowest form.", "eV": {"r²SCAN+rVV10": -1.66, "CCSD(T) on a cluster": -1.61, "HSE06-D3(BJ)": -1.5, "rev-vdW-DF2": -1.51, "RPBE": -1.64, "ωB97M-V on a cluster": -1.57}, "agreement": "The slab's 3 methods with dispersion agree on the sign, and span 0.16 eV, or 10% of r²SCAN+rVV10's value. RPBE, without dispersion, has the same sign as r²SCAN+rVV10.", "zero_point_term_to_add_eV": {"r²SCAN+rVV10": 0.04}}, {"quantity": "reaction energy before anything leaves", "definition": "The energy of the path's end less that of the reactants apart.", "eV": {"r²SCAN+rVV10": -2.12, "CCSD(T) on a cluster": -2.0, "HSE06-D3(BJ)": -1.9, "rev-vdW-DF2": -1.89, "RPBE": -1.53, "ωB97M-V on a cluster": -1.96}, "agreement": "The slab's 3 methods with dispersion agree on the sign, and span 0.23 eV, or 11% of r²SCAN+rVV10's value. RPBE, without dispersion, has the same sign as r²SCAN+rVV10.", "zero_point_term_to_add_eV": {"r²SCAN+rVV10": 0.12}}, {"quantity": "desorption energy of what leaves", "definition": "The energy of the products apart less that of the path's end. It includes the surface's relaxation afterwards, and no barrier to it was searched for.", "eV": {"r²SCAN+rVV10": 0.46, "CCSD(T) on a cluster": 0.38, "HSE06-D3(BJ)": 0.4, "rev-vdW-DF2": 0.38, "RPBE": -0.11, "ωB97M-V on a cluster": 0.39}, "agreement": "The slab's 3 methods with dispersion agree on the sign, and span 0.08 eV, or 17% of r²SCAN+rVV10's value. RPBE, without dispersion, has the opposite sign to r²SCAN+rVV10.", "zero_point_term_to_add_eV": {"r²SCAN+rVV10": -0.08}}], "rate_constants": {"about": "log₁₀ of rates in s⁻¹ over one saddle at one site, by harmonic transition-state theory. Each takes its method's energies, and r²SCAN+rVV10's quantum vibrations of the atoms that the zero-point terms cover, with those under 50 cm⁻¹ raised to that. The spread is that of the methods with dispersion. It isn't the whole error, since tunnelling, other paths, anharmonic motion and the other atoms' entropy are left out. None is given where a barrier is too low for the theory, or from a molecule that the method binds by under 3kT. They haven't been checked against measurements, and aren't rates of growth or etching.", "tables": [{"of": "From the path's start over the saddle. The molecule can desorb instead, so this doesn't rank gases by how readily they react.", "rates": [{"celsius": 25, "log10_per_second": {"r²SCAN+rVV10": -20.5, "CCSD(T) on a cluster": -26.8, "HSE06-D3(BJ)": -24.5, "rev-vdW-DF2": -21.2, "RPBE": -28.5, "ωB97M-V on a cluster": -24.4}, "spread_in_decades": 6.3}, {"celsius": 250, "log10_per_second": {"r²SCAN+rVV10": -7.0, "CCSD(T) on a cluster": -10.6, "HSE06-D3(BJ)": -9.3, "rev-vdW-DF2": -7.4, "RPBE": -11.6, "ωB97M-V on a cluster": -9.3}, "spread_in_decades": 3.6}, {"celsius": 600, "log10_per_second": {"r²SCAN+rVV10": 0.1, "CCSD(T) on a cluster": -2.0, "HSE06-D3(BJ)": -1.2, "rev-vdW-DF2": -0.1, "RPBE": null, "ωB97M-V on a cluster": -1.2}, "spread_in_decades": 2.1}]}, {"of": "Backwards from the path's end over the saddle. The molecule can desorb instead, so this doesn't rank gases by how readily they react.", "rates": [{"celsius": 25, "log10_per_second": {"r²SCAN+rVV10": -43.4, "CCSD(T) on a cluster": -50.2, "HSE06-D3(BJ)": -44.8, "rev-vdW-DF2": -41.3, "RPBE": null, "ωB97M-V on a cluster": -46.5}, "spread_in_decades": 8.9}, {"celsius": 250, "log10_per_second": {"r²SCAN+rVV10": -21.4, "CCSD(T) on a cluster": -25.3, "HSE06-D3(BJ)": -22.2, "rev-vdW-DF2": -20.2, "RPBE": null, "ωB97M-V on a cluster": -23.2}, "spread_in_decades": 5.1}, {"celsius": 600, "log10_per_second": {"r²SCAN+rVV10": -9.7, "CCSD(T) on a cluster": -12.1, "HSE06-D3(BJ)": -10.2, "rev-vdW-DF2": -9.0, "RPBE": null, "ωB97M-V on a cluster": -10.8}, "spread_in_decades": 3.1}]}]}, "notes": ["A separate search over sites and conformers found no product of this equation alone that lies more than 0.05 eV below this path's."], "states": {"about": "All of these are r²SCAN+rVV10's, unless a key names another method. An atom's number is its place in the cell, and a bonded neighbour is any atom within about 1.3 times the sum of the covalent radii, which at a saddle can be a mere contact. Energies count from the surface before the step, with any arriving gas far away. An imaginary wavenumber is from DFT's curvature along a direction that the optimiser's model gave, so its size is roughly a lower limit. Stiff vibrations are the harmonic ones above 1300 cm⁻¹, of the atoms around the reacting bonds alone. A slab's gap and edges are those of the whole thin slab at its k-points, surface states and underside included, so they aren't the material's own. Where a molecule has no bound empty level, its LUMO is a state of its box. The dipole is the whole cell's, and is positive where its positive end is on top. Bader's charges are from VASP's smooth valence density, in basins that critic2 found, and in tests lay up to 0.23 e from those of our DFT code (about 6% of Si's, and 10% of H's). ", "in_order": [{"state": "the surface before the step", "is": "a minimum", "lengths_Å": {"Si81–C113": 1.84}, "stiff_vibrations_per_cm": [1442, 1443, 3029, 3106, 3125], "bonded_neighbours_Å": {"Si81": "O85 1.62, O57 1.63, O78 1.63, C113 1.84", "C113": "H117 1.09, H125 1.09, H121 1.09, Si81 1.84"}, "bader_charges_e": {"Si81": 3.14, "C113": -0.7}, "gap_eV": {"r²SCAN+rVV10": 6.68, "HSE06-D3(BJ)": 7.36}, "band_edges_from_the_vacuum_eV": {"r²SCAN+rVV10": {"highest_filled": -7.32, "lowest_empty": -0.65}, "HSE06-D3(BJ)": {"highest_filled": -8.14, "lowest_empty": -0.78}}, "dipole_e_Å": 0.76}, {"state": "the first arriving gas", "is": "a molecule of HF", "lengths_Å": {"F129–H130": 0.92}, "stiff_vibrations_per_cm": [4055], "bonded_neighbours_Å": {"F129": "H130 0.92", "H130": "F129 0.92"}, "bader_charges_e": {"F129": -0.77, "H130": 0.77}, "homo_lumo_gap_eV": {"r²SCAN+rVV10": 9.72, "HSE06-D3(BJ)": 10.73}}, {"state": "the second arriving gas", "is": "a molecule of H₂O", "lengths_Å": {"O131–H132": 0.96}, "stiff_vibrations_per_cm": [1629, 3778, 3882], "bonded_neighbours_Å": {"O131": "H132 0.96, H133 0.96", "H132": "O131 0.96"}, "bader_charges_e": {"O131": -1.25, "H132": 0.62}, "homo_lumo_gap_eV": {"r²SCAN+rVV10": 7.19, "HSE06-D3(BJ)": 7.95}}, {"state": "the path's start", "is": "a minimum", "energy_eV": -0.92, "lengths_Å": {"Si81–F129": 3.97, "O131–H130": 1.58, "C113–H132": 3.42, "F129–H130": 0.96, "O131–H132": 0.96, "Si81–C113": 1.84}, "bonded_neighbours_Å": {"Si81": "O78 1.62, O57 1.62, O85 1.64, C113 1.84", "C113": "H117 1.09, H125 1.09, H121 1.09, Si81 1.84", "F129": "H130 0.96", "H130": "F129 0.96", "O131": "H132 0.96, H133 0.98", "H132": "O131 0.96"}, "bader_charges_e": {"Si81": 3.14, "C113": -0.69, "F129": -0.83, "H130": 0.77, "O131": -1.3, "H132": 0.62, "sum over the atoms from the gas": -0.03}, "gap_eV": {"r²SCAN+rVV10": 6.6, "HSE06-D3(BJ)": 7.3}, "dipole_e_Å": 0.58}, {"state": "the saddle", "is": "a saddle", "energy_eV": 1.02, "lengths_Å": {"Si81–F129": 1.75, "O131–H130": 0.99, "C113–H132": 1.45, "F129–H130": 1.76, "O131–H132": 1.19, "Si81–C113": 2.03}, "angles_deg": {"H130–F129–Si81": 101, "C113–Si81–F129": 83, "F129–H130–O131": 129, "H132–O131–H130": 91, "O131–H132–C113": 168, "Si81–C113–H132": 75}, "imaginary_wavenumber_per_cm": 794, "bonded_neighbours_Å": {"Si81": "O78 1.63, O85 1.67, O57 1.70, F129 1.75, C113 2.03", "C113": "H121 1.09, H125 1.10, H117 1.10, Si81 2.03", "F129": "Si81 1.75", "H130": "O131 0.99", "O131": "H133 0.99, H130 0.99, H132 1.19", "H132": "O131 1.19"}, "bader_charges_e": {"Si81": 3.19, "C113": -0.68, "F129": -0.86, "H130": 0.71, "O131": -1.26, "H132": 0.53}, "gap_eV": {"r²SCAN+rVV10": 6.18, "HSE06-D3(BJ)": 6.9}, "dipole_e_Å": 0.89}, {"state": "the path's end", "is": "a minimum", "energy_eV": -2.12, "lengths_Å": {"Si81–F129": 1.59, "O131–H130": 0.96, "C113–H132": 1.09, "F129–H130": 2.56, "O131–H132": 3.08, "Si81–C113": 5.1}, "bonded_neighbours_Å": {"Si81": "F129 1.59, O57 1.60, O78 1.60, O85 1.61", "C113": "H117 1.09, H121 1.09, H125 1.09, H132 1.09", "F129": "Si81 1.59", "H130": "O131 0.96", "O131": "H130 0.96, H133 0.96", "H132": "C113 1.09"}, "bader_charges_e": {"Si81": 3.26, "C113": 0.02, "F129": -0.85, "H130": 0.64, "O131": -1.3, "H132": -0.01}, "gap_eV": {"r²SCAN+rVV10": 6.35, "HSE06-D3(BJ)": 7.33}, "dipole_e_Å": 0.42}, {"state": "the surface after the step", "is": "a minimum", "lengths_Å": {"Si81–F129": 1.58}, "bonded_neighbours_Å": {"Si81": "F129 1.58, O85 1.61, O57 1.61, O78 1.61", "F129": "Si81 1.58"}, "bader_charges_e": {"Si81": 3.26, "F129": -0.85}, "gap_eV": {"r²SCAN+rVV10": 6.78, "HSE06-D3(BJ)": 7.53}, "band_edges_from_the_vacuum_eV": {"r²SCAN+rVV10": {"highest_filled": -7.53, "lowest_empty": -0.75}, "HSE06-D3(BJ)": {"highest_filled": -8.31, "lowest_empty": -0.78}}, "dipole_e_Å": 0.56}, {"state": "the first leaving gas", "is": "a molecule of CH₄", "lengths_Å": {"C113–H132": 1.09}, "bonded_neighbours_Å": {"C113": "H117 1.09, H132 1.09, H121 1.09, H125 1.09", "H132": "C113 1.09"}, "bader_charges_e": {"C113": 0.23, "H132": -0.06}, "homo_lumo_gap_eV": {"r²SCAN+rVV10": 9.7, "HSE06-D3(BJ)": 10.16}}, {"state": "the second leaving gas", "is": "a molecule of H₂O", "lengths_Å": {"O131–H130": 0.96}, "stiff_vibrations_per_cm": [1636, 3785, 3888], "bonded_neighbours_Å": {"H130": "O131 0.96", "O131": "H133 0.96, H130 0.96"}, "bader_charges_e": {"H130": 0.62, "O131": -1.25}, "homo_lumo_gap_eV": {"r²SCAN+rVV10": 7.19, "HSE06-D3(BJ)": 7.95}}]}, "structures": {"about": "Positions in Å of the reacting groups and the atoms that hold them, with the vacuum along +z. The minima and saddles are r²SCAN+rVV10's. The slab is periodic in its plane, so two bonded atoms may be printed a cell apart.", "the path's start": "O57 5.42 11.08 11.73; O78 3.93 13.12 12.39; Si81 5.21 12.25 12.84; O85 6.53 13.22 12.87; C113 5.01 11.57 14.54; H117 4.24 10.79 14.56; H121 5.94 11.12 14.89; H125 4.71 12.36 15.24; F129 4.59 14.75 15.87; H130 5.52 14.57 15.76; O131 7.02 14.22 15.41; H132 7.40 13.55 15.99; H133 6.95 13.81 14.53", "the saddle": "O57 5.49 11.24 11.79; O78 3.93 13.06 12.41; Si81 5.26 12.36 13.05; O85 6.73 13.14 12.87; C113 5.17 10.79 14.33; H117 4.20 10.62 13.85; H121 5.72 9.87 14.11; H125 4.91 10.85 15.39; F129 4.99 13.30 14.50; H130 6.47 12.97 15.40; O131 7.14 12.24 15.27; H132 6.33 11.55 14.74; H133 7.59 12.57 14.46", "the path's end": "O57 5.35 11.02 11.74; O78 3.86 13.08 12.40; Si81 5.19 12.25 12.75; O85 6.49 13.19 12.82; C113 6.30 9.98 17.18; H117 5.98 10.25 16.17; H121 6.63 8.94 17.18; H125 5.45 10.09 17.86; F129 5.02 11.68 14.23; H130 7.39 11.89 15.16; O131 8.30 11.76 14.90; H132 7.12 10.62 17.50; H133 8.27 11.87 13.94"}, "run_times": ["search for the step's paths with the learned potential PET-MAD and D3(BJ) (133 atoms): 3,981 s on 16 vCPUs (AMD EPYC).", "starts for a second search with the learned potential PET-MAD and D3(BJ) (133 atoms): 495 s on 8 vCPUs (AMD EPYC).", "searches for saddles and their ends with a learned potential, and not DFT (133 atoms): 72 s on one shared H100.", "single points on a second search's paths with the learned potential PET-MAD and D3(BJ) (133 atoms): 237 s on 4 vCPUs (AMD EPYC).", "search for the lowest product with the learned potential PET-MAD and D3(BJ), 2 runs (130 to 133 atoms): 327 to 337 s each on 16 vCPUs (AMD EPYC).", "first guesses at the step's saddles with the learned potential PET-MAD and D3(BJ) (130 atoms): 465 s on 16 vCPUs (AMD EPYC).", "relaxations with a learned potential, and not DFT (125 atoms): 25 s on one shared H100.", "checks of the proposed structures with the learned potential PET-MAD and D3(BJ) (130 atoms): 55 s on 8 vCPUs (AMD EPYC).", "search for adsorbed complexes with the learned potential PET-MAD and D3(BJ), 2 runs (133 atoms): 691 to 745 s each on 16 vCPUs (AMD EPYC).", "single points of a molecule or a capped cluster in HSE06-D3(BJ), ωB97M-V, r²SCAN+rVV10, in a triple-zeta basis, in PySCF, 9 runs (2 to 16 atoms): 10 to 95 s each on 8 vCPUs (AMD EPYC, Intel Xeon).", "CCSD(T) of a molecule or a capped cluster in a triple-zeta basis, with MP2 in a quadruple-zeta one, in PySCF, 6 runs (2 to 11 atoms): 6 to 60 s each on 8 vCPUs (AMD EPYC, Intel Xeon).", "CCSD(T) of a molecule or a capped cluster in a triple-zeta basis, with MP2 in a quadruple-zeta one, in PySCF, 3 runs (16 atoms): 209 to 233 s each on 16 vCPUs (AMD EPYC, Intel Xeon)."]}